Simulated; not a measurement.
{"formula": "GaTe", "space_group": "C2/m", "property": "the elastic constants, and the bulk, shear and Young's moduli, in a hybrid", "method": {"name": "small strains in a hybrid, starting from the crystal as relaxed in r²SCAN0", "program": "dft", "run_in": "r²SCAN0", "as_run": ["The DFT code strained the relaxed crystal in r²SCAN0. Its stresses are corrected for a coarse k-mesh by runs of r²SCAN."], "by_quantity": ["bulk modulus: r²SCAN0, Hill's mean"], "in_general": "The crystal is strained slightly along each independent direction, in the hybrid that relaxed it and its own magnetic order. Each cell's atoms are relaxed on a coarse k-mesh, and r²SCAN's change of stress on a fine one corrects for that, except in a magnetic or correlated insulator, or where a strain nearly closes r²SCAN's gap. The moduli are Hill's means at 0 K. The DFT code relaxes the crystal and each strained cell's atoms, and gives the stresses. Our own scripts combine them and fit the constants."}, "notes": ["The DFT code strained the relaxed crystal in r²SCAN0. Its stresses are corrected for a coarse k-mesh by runs of r²SCAN."], "caution": "Some of these results are doubtful; see the notes after them.", "structure": {"cell": {"a": 18.273, "b": 4.076, "c": 10.816, "beta": 107.88}, "sites": [["Ga", "4i", 0.0623, 0, 0.0834], ["Ga", "4i", 0.263, 0, 0.6954], ["Ga", "4i", 0.3604, 0, 0.586], ["Te", "4i", 0.0451, 0, 0.3207], ["Te", "4i", 0.3338, 0, 0.3322], ["Te", "4i", 0.3492, 0, 0.9421]], "relaxed_in": "r²SCAN0", "starting_structure": "a measured one from the Crystallography Open Database"}, "values": {"bulk_modulus_in_GPa": 16, "shear_modulus_in_GPa": 11, "Young's_modulus_in_GPa": 27}, "notes_on_the_results": {"notes": ["Elastic constants in GPa (atoms relaxed under strains of about 1%, x along a and y in the plane of a and b): C₁₁ = 15.4, C₁₂ = 9.6, C₁₃ = 11.4, C₂₂ = 78.4, C₂₃ = 9.8, C₃₃ = 47.7, C₄₄ = 15.0, C₅₅ = 11.7, C₆₆ = 10.7, C₁₅ = 6.3, C₂₅ = 5.6, C₃₅ = 15.4, C₄₆ = 9.1.", "A polycrystal, by Hill's mean: bulk modulus 16.0 GPa, shear modulus 11.0 GPa, Young's modulus 26.8 GPa, Poisson's ratio 0.22. The crystal is so anisotropic that the mean is only a rough guide, since Reuss's and Voigt's bounds put the bulk modulus between 9.4 and 22.6 GPa and the shear modulus between 7.1 and 14.9 GPa.", "Held at the hybrid's lattice and not its own, and with its atoms relaxed, r²SCAN gives a bulk modulus of 16.5 GPa and a shear modulus of 10.6 GPa."]}, "run_times": {"this_calculation": ["r²SCAN relaxation in a fixed cell for the elastic constants, 9 runs (12 atoms, 60 k-points): from 31 s (4 steps) to 2.1 min (5 steps) on 16 vCPUs, summing to 9.8 min.", "r²SCAN0 relaxation in a fixed cell for the elastic constants, 8 runs (12 atoms, 15 k-points): from 3.8 min to 8.8 min (both of those: 4 steps) on 16 vCPUs, summing to 47 min.", "r²SCAN single point for the elastic constants, 16 runs (12 atoms): from 4 s (15 k-points) to 19 s (60 k-points) on 4 vCPUs (AMD EPYC), summing to 2.4 min.", "Together these used 15 vCPU-hours."]}}